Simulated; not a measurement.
{"formula": "Ba2PtCu", "space_group": "R3m", "property": "phonon-limited electrical resistivity", "method": {"name": "Harmonic phonons and their coupling to the electrons by linear response in r²SCAN, without spin–orbit coupling, and then the Boltzmann equation, whose result our own script scales to the converged plasma energy", "program": "dft", "known_error": "In our tests it gave 0.35 to 1.6 times the measured resistivities of 37 compounds, and typically 0.85 times."}, "notes": ["The mesh of phonons stands for a supercell 13 Å wide. The electrons' smearing of 0.4 eV, with which the phonons were calculated, can hide a weak charge-density wave. For the sums over the Fermi surface, the phonons and their coupling were interpolated onto a much denser mesh.", "The resistivity that is given without an axis is the inverse of the conductivity's mean over directions, the mean free path is a mean too, and the plasma energy a root mean square.", "In our tests on 20 superconductors, λ in r²SCAN was typically 1.5 times the value inferred from experiment."], "caution": "Some of these results are doubtful; see the notes after them.", "values": {"resistivity_300K_microohm_cm": 35, "resistivity_by_axis_300K_microohm_cm": {"a": 33, "c": 39}, "resistivity_rise_300K_percent_per_K": 0.34, "resistivity_77K_microohm_cm": 7.7, "resistivity_of_8nm_wire_along_best_of_three_axes_300K_microohm_cm": 51, "current_weighted_mean_free_path_300K_nm": 6.3, "drude_lifetime_300K_fs": 13, "electronic_thermal_conductivity_by_wiedemann_franz_300K_W_per_m_K": 21, "plasma_energy_eV": 3.3, "plasma_energy_by_axis_eV": {"a": 3.4, "c": 3.1}, "root_mean_square_fermi_speed_1e6_m_per_s": 0.39, "states_of_both_spins_at_fermi_level_per_eV_per_atom": 0.99, "electron_phonon_coupling_lambda": 0.35, "transport_electron_phonon_coupling": 0.35, "phonon_energy_below_which_half_of_the_transport_coupling_lies_meV": 8.0, "phonon_energy_below_which_half_of_the_resistivity_at_77K_lies_meV": 7.5}, "structure": {"cell": {"a": 4.465, "c": 24.947}, "sites": [["Ba", "3a", 0, 0, 0], ["Ba", "3a", 0, 0, 0.1615], ["Pt", "3a", 0, 0, 0.4139], ["Cu", "3a", 0, 0, 0.7475]], "relaxed_in": "r²SCAN+rVV10", "starting_structure": "a calculated one from the Alexandria database"}, "ground_state": {"method": "r²SCAN+rVV10", "program": "dft", "energy_above_hull_meV_per_atom": 51, "magnetic_order": "none"}, "notes_on_the_results": {"notes": ["The values aren't for the structure given, but for the one to which it relaxes again in r²SCAN without dispersion forces, where its volume is 2.9% larger.", "In μΩ cm, the resistivity is 1207 times the transport coupling, λ_tr, over the square of the plasma energy in eV, times 0.99 for how fully 300 K excites the phonons, and times 0.91 for the rest: the current favours the states that scatter least, and the bands change within kT of the Fermi level. The rise with temperature and the value at 77 K are by Ziman's formula, which at 77 K lay 10 to 80% above the full Boltzmann equation in our tests.", "The wire is a square one along b, the best of three directions at right angles, whose walls scatter every electron diffusely. Wires in other directions may differ: in our two tests on cubic metals, they gave up to 7% more in NiAl, and about twice as much in ReO₃.", "The mean free path isn't scaled to the converged plasma energy, and its convergence with the mesh for the Fermi surface wasn't checked. With an eighth of the points on the mesh for the Fermi surface, the resistivity comes out 2% lower, and changes by up to 2% along single directions, and the wire's differs by 1%. The full mesh's density of states is within 3% of the converged one. The phonons' own mesh wasn't refined. At q = (0, 0, 1.5) and q = (0.5, 0, 0.5) in the reciprocal axes of the cell that is given, where a distortion would double the primitive cell, the phonons are merely interpolated, so an instability there could be missed.", "The Fermi level lies on a narrow peak, where the density of states is 33% above its mean over about 0.2 eV either way. The smeared phonons don't feel that peak, and scattering would wash it out, so λ may be too high. Spin–orbit coupling is left out, which may matter with Pt."]}, "run_times": {"this_property": ["r²SCAN single point (4 atoms, 64 k-points): 6 s on 4 vCPUs (Intel Xeon).", "r²SCAN relaxation (4 atoms, 338 k-points, 4 steps): 18 s on 4 vCPUs (Intel Xeon).", "r²SCAN relaxation (4 atoms, 1,728 k-points, 3 steps): 16 s on 16 vCPUs (Intel Xeon).", "r²SCAN DFPT electron–phonon coupling with its ground state, Boltzmann resistivity and Eliashberg equations (4 atoms, 128 k-points, 16-point q-mesh, 3,456-point fine k- and q-mesh): 11 min on 16 vCPUs (Intel Xeon).", "Together these used 3.0 vCPU-hours."]}}